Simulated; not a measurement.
{"formula": "C6H6N4O4", "space_group": "Cc", "property": "relaxed structure and formation energy", "method": {"name": "r²SCAN+rVV10", "program": "dft", "known_error": "On molecular and organic crystals with hydrogen in our tests, none with a Hubbard U, it put 14 formation energies 0.1 eV per atom below their measured enthalpies, and made volumes 5% too small, on average. Its competing phases and elements may have used any of our builds. Put on one zero, their energies agreed within 0.13 meV per atom in nine of ten, but about one magnetic run in fifty ended in another state."}, "notes": ["The hull is built from a list of measured and predicted phases of these elements, in the same method. Most of those were relaxed by a learned potential and then loosely by DFT, which in a few left the potential's cell as it was.", "The formation energy leaves out zero-point energy, which matters with so much hydrogen, and in our tests those of compounds rich in N–H bonds lay 0.06 to 0.19 eV per atom below their measured enthalpies.", "The cohesive energy is relative to free atoms, and not to free molecules.", "An organic compound can lie far above the hull and still keep, since its bonds change only over high barriers.", "The groups are judged by their atoms' distances, and leave out bonds to metals.", "A label such as C1 counts that element's sites, in the structure's order.", "The formation energy is relative to graphite, H₂ molecules, O₂ molecules and N₂ molecules."], "caution": "Some of these results are doubtful; see the notes after them.", "values": {"formation_energy_eV_per_atom": -0.104, "energy_above_hull_meV_per_atom": 525, "cohesive_energy_eV_per_atom": 4.65, "band_gap_eV": 1.53, "gap_is_direct": false, "least_direct_gap_eV": 1.6, "density_g_per_cm3": 1.86, "volume_Å3_per_atom": 8.85, "magnetic_order": "none", "covalent_groups_of_non_metals_per_formula_unit": {"C6H6N4O4": 1}, "dimensions_of_bonding": 0, "is_polar": true, "nearest_neighbours_Å": {"H–N": 1.01, "C–H": 1.08, "O–N": 1.24, "C–N": 1.33}, "neighbours": {"C1, C2 and C3": "1 N at 1.33 to 1.42 Å and 2 C at 1.38 to 1.44 Å", "C4, C5 and C6": "1 H at 1.08 Å and 2 C at 1.36 to 1.43 Å (C–C–C 119 to 122°)", "H1 and H3": "1 N at 1.02 Å, facing 1 O at 1.89 to 1.95 Å (N–H···O 125 to 163°)", "H2, H4 and H6": "1 C at 1.08 Å", "H5": "1 N at 1.01 Å, facing 1 O at 2.13 Å (N–H···O 134°)", "O1, O2, O3 and O4": "1 N at 1.24 Å", "N1 and N2": "2 O at 1.24 Å (122° apart) and 1 C at 1.42 Å", "N3": "2 H at 1.01 and 1.02 Å (108° apart) and 1 N at 1.39 Å", "N4": "1 H at 1.02 Å, 1 C at 1.33 Å and 1 N at 1.39 Å (C–N–N 122°)"}, "lowest_mixture_of_other_formulas": [{"formula": "NH4HCO3", "space_group": "Pccn", "share_of_atoms": 0.5, "formation_energy_eV_per_atom": -0.965, "structure_is_from": "the Materials Project"}, {"formula": "C3H3O3N3", "space_group": "C2/c", "share_of_atoms": 0.2, "formation_energy_eV_per_atom": -0.711, "structure_is_from": "the Materials Project"}, {"formula": "C", "share_of_atoms": 0.2}, {"formula": "N2", "space_group": "P4_2/mnm", "share_of_atoms": 0.1, "formation_energy_eV_per_atom": -0.047, "structure_is_from": "the Materials Project"}], "energy_above_that_mixture_meV_per_atom": 525}, "measured": ["The calculation began from the structure of COD 2237462 (Amimoto and Nishiguchi, Acta Crystallographica E, 2013, doi:10.1107/S1600536813004571).", "Measured: volume 9.33 Å³/atom (90 K, diffraction)."], "structure": {"cell": {"a": 12.469, "b": 9.118, "c": 7.345, "beta": 122.05}, "sites": [["C", "4a", 0, 0.0315, 0], ["C", "4a", 0.0487, 0.3325, 0.0835], ["C", "4a", 0.1083, 0.0844, 0.1962], ["C", "4a", 0.1297, 0.2332, 0.2366], ["C", "4a", 0.4205, 0.3606, 0.3462], ["C", "4a", 0.4447, 0.2143, 0.3846], ["H", "4a", 0.032, 0.1866, 0.5668], ["H", "4a", 0.2106, 0.2707, 0.3866], ["H", "4a", 0.287, 0.37, 0.7708], ["H", "4a", 0.3406, 0.3979, 0.1945], ["H", "4a", 0.371, 0.2306, 0.7712], ["H", "4a", 0.3854, 0.1341, 0.2636], ["O", "4a", 0.0053, 0.4252, 0.4898], ["O", "4a", 0.1648, 0.4778, 0.8079], ["O", "4a", 0.1857, 0.1461, 0.827], ["O", "4a", 0.2824, 0.0409, 0.5318], ["N", "4a", 0.074, 0.4846, 0.1296], ["N", "4a", 0.1969, 0.0116, 0.8599], ["N", "4a", 0.3663, 0.3417, 0.7699], ["N", "4a", 0.4724, 0.39, 0.96]], "relaxed_in": "r²SCAN+rVV10", "before_relaxation": {"source": "a measured one from the Crystallography Open Database", "space_group": "Cc", "cell": {"a": 12.697, "b": 9.179, "c": 7.662, "beta": 123.31}, "sites": [["C", "4a", 0, 0.0316, 0], ["C", "4a", 0.0467, 0.3316, 0.0807], ["C", "4a", 0.1046, 0.0858, 0.1928], ["C", "4a", 0.1264, 0.2344, 0.2338], ["C", "4a", 0.4218, 0.3612, 0.3469], ["C", "4a", 0.445, 0.2149, 0.3845], ["H", "4a", 0.0223, 0.162, 0.5566], ["H", "4a", 0.2013, 0.268, 0.3706], ["H", "4a", 0.3033, 0.329, 0.7866], ["H", "4a", 0.3523, 0.39, 0.2246], ["H", "4a", 0.3863, 0.247, 0.7326], ["H", "4a", 0.3883, 0.15, 0.2746], ["O", "4a", 0.003, 0.4265, 0.4868], ["O", "4a", 0.1575, 0.4763, 0.8016], ["O", "4a", 0.1823, 0.1437, 0.8297], ["O", "4a", 0.2775, 0.0436, 0.527], ["N", "4a", 0.0709, 0.4863, 0.1265], ["N", "4a", 0.1933, 0.0098, 0.8587], ["N", "4a", 0.3656, 0.3451, 0.7653], ["N", "4a", 0.4731, 0.3897, 0.9593]]}}, "notes_on_the_results": {"notes": ["DFT reaches this structure both by itself and after a learned potential has taken the relaxation's first steps. No distortion of lower symmetry was looked for, except any that an order of spins or orbitals brings, so the crystal may be unstable against one.", "Its volume ends 5% smaller than in the measured structure from which it began. The calculation leaves out thermal and zero-point expansion.", "The strongest bonds, judged by their lengths, form separate C₆H₆O₄N₄ groups, and the shortest contact between those is H–O at 1.95 Å. Between atoms other than H it is O–N at 2.89 Å.", "Another structure of this formula, a measured one (COD 2218124) in space group P-1, made of separate C₆H₆O₄N₄ molecules whose atoms are bonded differently, lies 81 meV per atom below the crystal. That structure has a formation energy of −0.185 eV per atom and 8.8 Å³ per atom, and is listed with 40 atoms in its primitive cell. On its own mesh of k-points, that structure's gap is 1.6 eV in r²SCAN+rVV10.", "The relaxed crystal is itself among the listed phases, and the Materials Project or the COD lists a sample in its space group.", "No moments survive from a start with parallel spins.", "The band gap is indirect, from a point near k = (1, 0.11, 0) to the zone-boundary point k = (1, 0, −0.5). The least direct gap lies at a point near k = (0.98, 0.09, −0.29). Here k is in the reciprocal axes of the conventional cell.", "In our tests on crystals of molecules, so narrow a gap in r²SCAN+rVV10 was typically 25 to 40% narrower than HSE06's, which may itself be too narrow."]}, "run_times": {"relaxation_and_ground_state": ["The learned potential PET-MAD, first guess at the structure, which DFT may not use (40 atoms): 25 s on 4 vCPUs (Intel Xeon).", "r²SCAN+rVV10 single point, 2 runs (40 atoms, 24 k-points, spin-polarised): 10 to 11 s each on 16 vCPUs (Intel Xeon).", "r²SCAN+rVV10 relaxation, 4 runs (40 atoms): from 19 s (24 k-points, 12 steps) to 24 s (120 k-points, 2 steps) on 16 vCPUs (Intel Xeon), summing to 82 s.", "r²SCAN+rVV10 single point with band energies, 3 runs (40 atoms, 24 k-points): from 13 s (bands at 15 k-points) to 47 s (bands at 67 k-points) on 16 vCPUs (Intel Xeon), summing to 79 s.", "Together these used 50 vCPU-minutes."]}}